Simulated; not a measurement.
{"formula": "LaScPd4", "space_group": "Cmcm", "property": "orbital make-up of the electronic states", "method": {"name": "r²SCAN, with Löwdin's projections of the states", "program": "our DFT code", "known_error": "In our tests on 61 crystals, our DFT code and VASP agreed within 0.05 eV on a centre and 1 point on a share nine times in ten, but another choice of orbitals often changes a share by 10 to 60% of itself, and typically moves a centre by 0.1 eV, or by 0.3 for an early metal's d and 0.7 for a metal's p."}, "notes": ["Our DFT code projects the states on free atoms' orbitals, made orthogonal by Löwdin's method, and our own script averages over energy, so counts and shares are approximate.", "A shell's centre is the mean energy of the middle 80% of its filled states, over all its element's atoms, and its marks are the means around their 10% and 90% points. Its count includes its share of the bonds, so a formally empty shell has one too.", "Energies are from the Fermi level, and states are counted down to −12 eV, or −17 for La 5d and Sc 3d. A shell may have gaps between its marks, so its centre is a mean and needn't be a level. Weight in a distant band can pull a mark far out, and the centre too.", "Densities of states are of both spins, and are converged to about 5%, except beside narrow peaks and in dips. Those at the Fermi level are averaged over about 0.1 eV, so beside a steep edge they take in its tail.", "The rest of the states lies in shells that aren't named, such as most elements' outer s, or in no orbital, as between the atoms. Most metals' empty p shells aren't projected on, so their neighbours' counts and shares take in part of that weight.", "The d shells of La and Sc are wide enough to take in part of the neighbours' states, so their weight in the filled states and at the Fermi level can be too high.", "The f shell of La is empty in the free atom, so its count is mixed in from other states, and its weight in the filled states and at the Fermi level depends much on the projection."], "values": {"filled_shells": {"La 5d": {"electrons_per_atom": 2.1, "centre_eV": -2.44, "lower_mark_eV": -4.7, "upper_mark_eV": -0.5}, "La 4f": {"electrons_per_atom": 0.2, "centre_eV": -2.61, "lower_mark_eV": -4.4, "upper_mark_eV": -0.6}, "Sc 3d": {"electrons_per_atom": 1.6, "centre_eV": -2.86, "lower_mark_eV": -4.9, "upper_mark_eV": -0.6}, "Pd 4d": {"electrons_per_atom": 9.3, "centre_eV": -3.33, "lower_mark_eV": -4.8, "upper_mark_eV": -1.7}}, "states_at_the_fermi_level_per_eV_per_atom": 0.35, "mean_states_per_eV_per_atom_in_ranges_from_the_fermi_level": {"−1.5 to 0 eV": 0.52, "−0.3 to 0 eV": 0.2, "0 to 0.3 eV": 0.44, "0 to 1.5 eV": 0.64}, "shares_at_the_fermi_level_percent": {"La 5d": 25, "Sc 3d": 20, "Pd 4d": 14, "La 4f": 3, "the rest": 37}, "states_at_the_fermi_level_per_eV_per_atom_of_its_element": {"La 5d": 0.54, "La 4f": 0.071, "Sc 3d": 0.43, "Pd 4d": 0.075}}, "structure": {"cell": {"a": 4.128, "b": 19.819, "c": 5.605}, "sites": [["La", "4c", 0, 0.2835, 0.25], ["Sc", "4c", 0, 0.5712, 0.25], ["Pd", "4a", 0, 0, 0], ["Pd", "4c", 0, 0.4324, 0.25], ["Pd", "8f", 0, 0.1406, 0.0021]], "relaxed_in": "r²SCAN", "starting_structure": "a calculated one from the Alexandria database"}, "ground_state": {"method": "r²SCAN", "program": "our DFT code", "energy_above_hull_meV_per_atom": 61, "magnetic_order": "none"}, "notes_on_the_results": {"notes": ["Within 1.5 eV of the Fermi level the density of states, per eV and atom and averaged over about 0.1 eV, is highest (1.30) at the upper end of that range. Within 1.5 eV of the Fermi level it is lowest (0.18) at −0.20 eV."]}, "run_times": {"this_property": ["Our DFT code, r²SCAN single point with density of states (12 atoms, 567 k-points, 3,072-point k-mesh for the density of states): 80 s on 16 vCPUs (Intel Xeon)."]}}